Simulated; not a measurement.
{"formula": "Ti2Se", "space_group": "Pnnm", "property": "plasma frequency and Fermi velocity", "method": {"name": "r²SCAN", "program": "The DFT code and BoltzTraP2 26.3.1", "known_error": "In our tests on 28 metals, its plasma frequencies missed the measured ones by 13% in the median and were mostly too high, most of all in the magnets Fe and FeSn, at 1.7 and 2.6 times the measured."}, "notes": ["BoltzTraP2 interpolated the bands from 1610 irreducible k-points. The sums over the Fermi surface are at 300 K, without spin–orbit coupling. The plasma frequency is Drude's, unscreened. All electrons are taken to have one mean free path λ, which isn't calculated. Correlations that make electrons heavier are left out.", "These are the figures of the magnetic order that is given, and can change much with that order."], "caution": "Some of these results are doubtful; see the notes after them.", "structure": {"cell": {"a": 11.722, "b": 14.488, "c": 3.439}, "sites": [["Ti", "4g", 0.0291, 0.1086, 0], ["Ti", "4g", 0.0867, 0.5765, 0], ["Ti", "4g", 0.3129, 0.7055, 0], ["Ti", "4g", 0.3554, 0.4795, 0], ["Ti", "4g", 0.3861, 0.9257, 0], ["Ti", "4g", 0.4069, 0.2382, 0], ["Se", "4g", 0.0662, 0.294, 0], ["Se", "4g", 0.1878, 0.8501, 0], ["Se", "4g", 0.2544, 0.0863, 0]], "relaxed_in": "r²SCAN", "starting_structure": "a measured one from the Crystallography Open Database"}, "values": {"plasma_frequency_eV": 1.44, "rms_fermi_velocity_1e5_m_per_s": 1.43, "resistivity_times_mean_free_path_1e-16_ohm_m2": 37.7, "lowest_plasma_frequency_eV": 1.2, "highest_plasma_frequency_eV": 1.76, "resistivity_times_mean_free_path_along_best_axis_1e-16_ohm_m2": 24.9, "resistivity_times_mean_free_path_along_worst_axis_1e-16_ohm_m2": 51.5}, "ground_state": {"method": "r²SCAN", "program": "dft", "energy_above_hull_meV_per_atom": 0, "magnetic_order": "antiferromagnetic", "kind_of_order_is_decided_in_this_method": false}, "notes_on_the_results": {"notes": ["The plasma frequency is 1.76 eV along c, 1.29 along b and 1.20 along a, with a root mean square of 1.44. On their own k-mesh, these sums have 0.63 states per eV and atom at the Fermi level.", "The resistivity times λ is 24.9 × 10⁻¹⁶ Ω m² along c, 50.0 along b and 51.5 along a, with a harmonic mean of 37.7.", "These figures aren't quite converged: between the two densest k-meshes that were used, the lowest, the middle and the highest plasma frequency differ by 0.03, 0.05 and 0.05 eV, and their root mean square by 3%.", "The remaining notes are on the crystal's structure and ground state.", "The magnetic order is undecided, since the lowest states are too close to rank with confidence. Only some starts reach its moments, and DFT often gives such a metal moments that the real one lacks, so this one's may not be real."]}, "run_times": {"this_property": ["r²SCAN single point with band energies, 26 runs (72 atoms, 90 k-points, spin-polarised): from 5.0 min (bands at 22 k-points) to 36 min (bands at 160 k-points) on 16 vCPUs, summing to 10 h.", "BoltzTraP2, band interpolation and Boltzmann transport, 6 runs (72 atoms): from 4 s (70 bands, 45 irreducible k-points) to 34 s (70 bands, 1,610 irreducible k-points) on 4 vCPUs (AMD EPYC), summing to 67 s.", "Together these used 167 vCPU-hours."]}}